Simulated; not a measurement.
{"formula": "TlIn2PuI6", "space_group": "R3", "property": "orbital make-up of the electronic states", "method": {"name": "r²SCAN+U (U = 1 eV on Pu), with Löwdin's projections of the states", "program": "dft", "known_error": "We haven't tested it with a U on an f shell, and without a U another choice of orbitals often changes a share by 10 to 60% of itself, and typically moves a centre by 0.1 eV, or by 0.3 for an early metal's d and 0.7 for a metal's p."}, "notes": ["The DFT code projects the states on free atoms' orbitals, made orthogonal by Löwdin's method, and our own script averages over energy, so counts and shares are approximate.", "A shell's centre is the mean energy of the middle 80% of its filled states, over all its element's atoms, and its marks are the means around their 10% and 90% points. Its count includes its share of the bonds, so a formally empty shell has one too.", "Energies are from the valence-band top, and states are counted down to −12 eV, or −17 for Tl 6s, Tl 6p, In 5s, In 5p, Pu 6d and I 5p. A shell may have gaps between its marks, so its centre is a mean and needn't be a level. Weight in a distant band can pull a mark far out, and the centre too.", "The U lowers the filled states of the shell that it acts on and raises the empty ones, so these figures depend on its size.", "In reality the 5f states of Pu are much changed by spin–orbit coupling and by correlation, which are left out, so their figures are only a rough guide.", "The shares of the highest filled and the lowest empty state are means over any states that are degenerate with them. Those within 0.3 eV can differ, since a flatter band nearby can outweigh that state.", "The rest of the states lies in shells that aren't named, such as most elements' outer s, or in no orbital, as between the atoms. Most metals' empty p shells aren't projected on, so their neighbours' counts and shares take in part of that weight.", "The d shell of Pu is wide enough to take in part of the neighbours' states, so its weight in the filled states can be too high.", "These states are calculated without spin–orbit coupling, which would split I 5p, In 5p and Tl 6p.", "The remaining notes are on the crystal's structure and ground state.", "r²SCAN+U can choose the wrong magnetic order, or give one to a crystal that really has none."], "caution": "The crystal's structure or ground state is in some doubt; see the notes after the results.", "values": {"filled_shells": {"Tl 6s": {"electrons_per_atom": 2.0, "centre_eV": -4.61, "lower_mark_eV": -5.3, "upper_mark_eV": -1.2}, "Tl 6p": {"electrons_per_atom": 0.9, "centre_eV": null, "lower_mark_eV": null, "upper_mark_eV": -1.5}, "In 5s": {"electrons_per_atom": 2.0, "centre_eV": -2.73, "lower_mark_eV": -4.4, "upper_mark_eV": -0.3}, "In 5p": {"electrons_per_atom": 0.9, "centre_eV": null, "lower_mark_eV": null, "upper_mark_eV": -1.4}, "Pu 6d": {"electrons_per_atom": 2.0, "centre_eV": null, "lower_mark_eV": null, "upper_mark_eV": -1.4}, "Pu 5f": {"electrons_per_atom": 5.3, "centre_eV": -1.39, "lower_mark_eV": -2.3, "upper_mark_eV": -0.8}, "I 5p": {"electrons_per_atom": 5.2, "centre_eV": -2.0, "lower_mark_eV": -3.3, "upper_mark_eV": -0.9}}, "shares_within_0.3_eV_of_the_valence_band_top_percent": {"I 5p": 52, "In 5s": 35, "Pu 5f": 5, "Pu 6d": 3, "In 5p": 2, "Tl 6s": 1, "Tl 6p": 1, "the rest": 1}, "shares_within_0.3_eV_of_the_conduction_band_bottom_percent": {"Pu 5f": 90, "I 5p": 7, "Tl 6p": 1, "the rest": 1}, "shares_of_the_highest_filled_state_percent": {"I 5p": 49, "In 5s": 38, "Pu 6d": 5, "Pu 5f": 4, "Tl 6p": 2, "In 5p": 2, "the rest": 1}, "shares_of_the_lowest_empty_state_percent": {"Pu 5f": 92, "I 5p": 5, "Tl 6p": 1, "the rest": 1}, "other_spins_edge_below_the_valence_band_top_eV": 0.05, "other_spins_edge_above_the_conduction_band_bottom_eV": 1.74, "top_and_bottom_have_opposite_spins": false}, "structure": {"cell": {"a": 8.63, "c": 22.21}, "sites": [["Tl", "3a", 0, 0, 0], ["In", "3a", 0, 0, 0.1954], ["In", "3a", 0, 0, 0.707], ["Pu", "3a", 0, 0, 0.5092], ["I", "9b", 0.0025, 0.7175, 0.5976], ["I", "9b", 0.0564, 0.3448, 0.0999]], "relaxed_in": "r²SCAN+U (U = 1 eV on Pu)", "starting_structure": "a calculated one from the Alexandria database"}, "ground_state": {"method": "r²SCAN+U", "program": "dft", "energy_above_hull_meV_per_atom": 28, "magnetic_order": "ferromagnetic", "kind_of_order_is_decided_in_this_method": false}, "notes_on_the_results": {"notes": ["Part of Tl 6p lies far down, among the s bands, which pull its lower mark down to −12.2 eV, and can pull its centre too, which comes out at −3.88 eV, so neither is given as a value.", "Part of In 5p lies far down, among the s bands, which pull its lower mark down to −12.2 eV, and can pull its centre too, which comes out at −3.46 eV, so neither is given as a value.", "Part of Pu 6d lies far down, among the s bands, which pull its lower mark down to −12.2 eV, and can pull its centre too, which comes out at −3.93 eV, so neither is given as a value.", "The remaining notes are on the crystal's structure and ground state.", "The ground state's moments on plutonium are the spins alone, without the orbital moments that spin–orbit coupling brings. The real moments on plutonium, and their order, may be quite different, or they may vanish.", "The magnetic order is undecided, since the lowest states are too close to rank with confidence. The spins lie 8.6 Å or more apart and hardly couple, so they would be paramagnetic at all but the lowest temperatures.", "An order of the f orbitals shifts atoms by up to 0.03 Å, which is averaged out in the structure that is given.", "The electrons with a U may settle in several states, and this is the lowest that a search found in this cell."]}, "run_times": {"this_property": ["r²SCAN+U single point with density of states (10 atoms, 4×4×4 k-mesh, 576-point k-mesh for the density of states, spin-polarised): 14 min on 16 vCPUs (Intel Xeon)."]}}